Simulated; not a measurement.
{"formula": "Zr2SnC", "space_group": "P6_3/mmc", "property": "the elastic constants, and the bulk, shear and Young's moduli", "method": {"name": "small strains, starting from the crystal as relaxed in rev-vdW-DF2", "program": "VASP 6.6.1", "run_in": "rev-vdW-DF2", "as_run": ["VASP strained the relaxed crystal, in rev-vdW-DF2."], "in_general": "The cell is strained slightly along each independent direction, its atoms are relaxed, and the elastic constants are read from the stresses, in the ground state's own method and magnetic order. The moduli are Hill's means for a dense polycrystal at 0 K. They say how a perfect crystal gives at first, and nothing of when it yields or breaks. Our DFT code, VASP or ABINIT gives the forces and stresses, and our own scripts fit the constants to them. Outside our DFT code they also relax the atoms, and they correct VASP's stress for its cutoff."}, "notes": ["VASP strained the relaxed crystal, in rev-vdW-DF2."], "values": {"bulk_modulus_in_GPa": 135, "shear_modulus_in_GPa": 84, "Young's_modulus_in_GPa": 209}, "structure": {"cell": {"a": 3.368, "c": 14.584}, "sites": [["Zr", "4f", "1/3", "2/3", 0.5854], ["Sn", "2c", "1/3", "2/3", 0.25], ["C", "2a", 0, 0, 0]], "relaxed_in": "rev-vdW-DF2", "starting_structure": "a calculated one from the Materials Project"}, "notes_on_the_results": {"notes": ["Elastic constants in GPa (atoms relaxed under strains of about 2%, x along a and y in the plane of a and b): C₁₁ = 233, C₁₂ = 67.8, C₁₃ = 93.4, C₃₃ = 241, C₄₄ = 95.1.", "A polycrystal, by Hill's mean: bulk modulus 135 GPa, shear modulus 84.2 GPa, Young's modulus 209 GPa, Poisson's ratio 0.24."]}, "run_times": {"this_calculation": ["The learned potential PET-OMat, finite-difference Hessian to precondition DFT's relaxation, 4 runs (8 atoms): 9 to 10 s each on 4 vCPUs (AMD EPYC), summing to 38 s.", "VASP, rev-vdW-DF2 relaxation in a fixed cell for the elastic constants, 4 runs (8 atoms, 2,000 k-points, 3 steps): 7.8 to 48 min each on 16 vCPUs, summing to 98 min.", "Together these used 26 vCPU-hours."]}}